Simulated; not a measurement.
{"formula": "LiTl2MnBr5", "space_group": "Cmc2_1", "property": "electric field gradients and quadrupole couplings", "method": {"name": "r²SCAN+U+rVV10 (U = 1.7 eV on Mn)", "program": "dft", "known_error": "In our tests on 74 crystals, none a known magnet or with a U, 83 quadrupole couplings lay typically 10% from the measured ones, but small ones can be far off, and in four salts with nearly degenerate d orbitals Fe's Mössbauer splittings were mostly 1.6 to 3 times too large."}, "notes": ["The gradients are for atoms at rest. Vzz is the tensor's principal value of largest size. A coupling is the size of eQVzz/h, for the isotope's tabulated quadrupole moment Q (Stone, IAEA, INDC(NDS)-0833, 2021). A site's number counts its element's sites in the structure's order.", "Spin–orbit coupling is left out, which can move the gradients at and beside Tl. In our tests it moved some heavy elements' by next to nothing, and Bi's in Bi₂Se₃ by over half.", "We haven't compared a gradient at Tl1 and Tl2 with measurement, so the known error doesn't cover it.", "The gradients are those of the magnetic state, whose order, uneven filling of the orbitals or slight distortion can give a site a gradient or an asymmetry that the structure's symmetry forbids. Where it makes a site's atoms differ, the largest is given. An NQR line leaves out the hyperfine field of that order, which would split it.", "The remaining notes are on the crystal's structure and ground state.", "In our tests on five chlorides and bromides, the gap in r²SCAN with a U was up to 1.5 eV too narrow.", "With spin–orbit coupling a gap in r²SCAN+U+rVV10 is usually too narrow, so it needn't be nearer the real one than the gap without.", "r²SCAN+U+rVV10 can choose the wrong magnetic order, or give one to a crystal that really has none."], "caution": "Some of these results are doubtful; see the notes after them.", "structure": {"cell": {"a": 4.107, "b": 18.756, "c": 13.547}, "sites": [["Li", "4a", 0, 0.0597, 0], ["Tl", "4a", 0, 0.3692, 0.1355], ["Tl", "4a", 0, 0.3934, 0.7633], ["Mn", "4a", 0, 0.292, 0.425], ["Br", "4a", 0, -0.0024, 0.1581], ["Br", "4a", 0, 0.1519, 0.4448], ["Br", "4a", 0, 0.1913, 0.0613], ["Br", "4a", 0, 0.2175, 0.7928], ["Br", "4a", 0, 0.4362, 0.3971]], "relaxed_in": "r²SCAN+U+rVV10 (U = 1.7 eV on Mn)", "starting_structure": "a calculated one from the Alexandria database"}, "values": {"sites": {"Li": {"Vzz_1e21_V_per_m2": 0.091, "asymmetry": 0.52, "isotope": "7Li", "quadrupole_coupling_size_MHz": 0.088, "highest_NQR_line_MHz": 0.046}, "Tl1": {"Vzz_1e21_V_per_m2": 4.86, "asymmetry": 0.22}, "Tl2": {"Vzz_1e21_V_per_m2": -10.5, "asymmetry": 0.96}, "Mn": {"Vzz_1e21_V_per_m2": -1.84, "asymmetry": 0.9, "isotope": "55Mn", "quadrupole_coupling_size_MHz": 14.7, "highest_NQR_line_MHz": 3.95}, "Br1": {"Vzz_1e21_V_per_m2": 4.23, "asymmetry": 0.55, "Vzz_axis": "at 83° to its shortest bond (to Li)", "isotope": "79Br", "quadrupole_coupling_size_MHz": 31.6, "highest_NQR_line_MHz": 16.6}, "Br2": {"Vzz_1e21_V_per_m2": 8.82, "asymmetry": 0.78, "Vzz_axis": "towards a neighbouring Mn", "isotope": "79Br", "quadrupole_coupling_size_MHz": 65.9, "highest_NQR_line_MHz": 36.1}, "Br3": {"Vzz_1e21_V_per_m2": -8.1, "asymmetry": 0.88, "Vzz_axis": "at 12° to its shortest bond (to Li)", "isotope": "79Br", "quadrupole_coupling_size_MHz": 60.5, "highest_NQR_line_MHz": 33.9}, "Br4": {"Vzz_1e21_V_per_m2": -11.8, "asymmetry": 0.73, "Vzz_axis": "along b", "isotope": "79Br", "quadrupole_coupling_size_MHz": 87.8, "highest_NQR_line_MHz": 47.6}, "Br5": {"Vzz_1e21_V_per_m2": 10.7, "asymmetry": 0.22, "Vzz_axis": "towards a neighbouring Mn", "isotope": "79Br", "quadrupole_coupling_size_MHz": 80.0, "highest_NQR_line_MHz": 40.3}}}, "ground_state": {"method": "r²SCAN+U+rVV10", "program": "dft", "energy_above_hull_meV_per_atom": 22, "magnetic_order": "antiferromagnetic", "kind_of_order_is_decided_in_this_method": false}, "notes_on_the_results": {"notes": ["By Löwdin's projections, Br2's p orbital along the axis of Vzz holds 1.82 electrons, and the two across it 1.81 each on average; Br4's p orbital along the axis of Vzz holds 1.86 electrons, and the two across it 1.82 each on average; Br5's p orbital along the axis of Vzz holds 1.83 electrons, and the two across it 1.90 each on average. These counts move charge from anions to cations, so they compare only between sites with like neighbours, and to about 0.03 electron. In our tests an imbalance of under 0.2 electron followed the gradient poorly.", "Where the asymmetry is near 1, Vzz's sign and axis say little.", "The remaining notes are on the crystal's structure and ground state.", "The magnetic order is undecided, since the lowest states are too close to rank with confidence."]}, "run_times": {"this_property": ["r²SCAN+U+rVV10 single point with electric field gradients (18 atoms, 80 k-points, spin-polarised): 75 s on 16 vCPUs (Intel Xeon).", "r²SCAN+U+rVV10 single point (18 atoms, 80 k-points, spin-polarised): 1.9 min on 16 vCPUs (Intel Xeon).", "Together these used 51 vCPU-minutes."]}}